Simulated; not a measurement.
{"series": "Ions by the loss of NtBu from W(NtBu)(NMe2)ₙ, in the gas", "what_changes": "the number of NMe2 ligands, n", "about": "These values are gathered from the members' own records, and the series may have further members that aren't given here. A pair of members is compared in the methods that have both. The methods disagree on it if two put it in opposite orders, each by more than any stated margin, and it's otherwise too close to tell if one is within that margin. Signs are counted likewise. A percentage is null where the mean size is within the margin. Agreement between methods doesn't show that they're right.", "quantities": [{"quantity": "the threshold at 0 K of dissociative attachment, with the electron on what is lost, in eV", "methods_and_checks": ["A threshold is the least energy that an electron has to bring for the parts at rest, with no barrier or resonance calculated, and a negative one means that the step gives out energy. Single points in PySCF, in a triple-zeta basis with diffuse functions (quadruple zeta for CCSD(T)), on ωB97X-D3(BJ) structures, with a shared spin–orbit shift and, unless the value is vertical, zero-point energy. A member may never have been made. Each ion has the lowest form that any start reached. Other isomers weren't searched for, and may lie lower. Thresholds of attachment aren't checked against measurements."], "members": [{"member": "e⁻ + W(NtBu) → W + NtBu⁻", "note": "In the reference determinant of B2GP-PLYP-D3(BJ), W(NtBu) is a mixture of spins (⟨S²⟩ is 2.31, against 2.00 for a pure triplet), which makes B2GP-PLYP-D3(BJ) less sure. The quintet of W lies too close to its septet to be sure of its spin.", "ωB97M-V": 5.08, "PBE0-D3(BJ)": 4.77, "r²SCAN-D4": 4.6, "B2GP-PLYP-D3(BJ)": 5.58, "CCSD(T)": 5.25}, {"member": "e⁻ + W(NtBu)(NMe2) → W(NMe2) + NtBu⁻", "note": "ωB97M-V lies 0.36 eV outside the other functionals' range for this value, so the main value is unsure. In smaller compounds of transition metals where it did so, CCSD(T) usually lay towards the others. The doublet of W(NtBu)(NMe2) lies too close to its quartet to be sure of its spin.", "ωB97M-V": 4.83, "PBE0-D3(BJ)": 5.19, "r²SCAN-D4": 5.25, "B2GP-PLYP-D3(BJ)": 5.32}, {"member": "e⁻ + W(NtBu)(NMe2)2 → W(NMe2)2 + NtBu⁻", "note": "The methods disagree on the spin of W(NMe2)2: the quintet is lower in r²SCAN-D4, by up to 0.09 eV. The relaxed W(NMe2)2 is taken as the triplet in every method. The methods disagree on the spin of W(NMe2)2: the singlet is lower in r²SCAN-D4, by up to 0.10 eV. The relaxed W(NMe2)2 is taken as the triplet in every method.", "ωB97M-V": 5.39, "PBE0-D3(BJ)": 5.52, "r²SCAN-D4": 5.6, "B2GP-PLYP-D3(BJ)": 5.96}], "agreement": {"margin": 0.05, "all methods": {"on_each_member's_sign": {"agree": 3, "disagree": 0}, "on_each_pair's_order": {"agree": 2, "disagree": 1}}, "PBE0-D3(BJ) against ωB97M-V": {"on_each_member's_sign": {"agree": 3, "disagree": 0}, "on_each_pair's_order": {"agree": 2, "disagree": 1}, "mean_difference": 0.06, "mean_absolute_difference_as_percent_of_the_mean_size": 5.2, "mean_absolute_difference_in_changes_between_members_as_percent_of_their_mean_size": 119.6}, "r²SCAN-D4 against ωB97M-V": {"on_each_member's_sign": {"agree": 3, "disagree": 0}, "on_each_pair's_order": {"agree": 2, "disagree": 1}, "mean_difference": 0.05, "mean_absolute_difference_as_percent_of_the_mean_size": 7.3, "mean_absolute_difference_in_changes_between_members_as_percent_of_their_mean_size": 160.7}, "B2GP-PLYP-D3(BJ) against ωB97M-V": {"on_each_member's_sign": {"agree": 3, "disagree": 0}, "on_each_pair's_order": {"agree": 3, "disagree": 0}, "mean_difference": 0.52, "mean_absolute_difference_as_percent_of_the_mean_size": 10.2, "mean_absolute_difference_in_changes_between_members_as_percent_of_their_mean_size": 14.3}}}, {"quantity": "the threshold at 0 K of dissociative ionisation, in eV", "methods_and_checks": ["A threshold is the least energy that an electron has to bring for the parts at rest, with no barrier or resonance calculated, and a negative one means that the step gives out energy. Single points in PySCF, in a triple-zeta basis with diffuse functions (quadruple zeta for CCSD(T)), on ωB97X-D3(BJ) structures, with a shared spin–orbit shift and, unless the value is vertical, zero-point energy. A member may never have been made. Each ion has the lowest form that any start reached. Other isomers weren't searched for, and may lie lower. The check that follows covers only the members that are marked as within it. On 16 measured thresholds of dissociative ionisation (of halomethanes, three hydrides and three carbonyls), ωB97M-V is off by a mean of 0.25 eV (2.1%), which passes the limit of 3% that was set beforehand, as do its trends."], "members": [{"member": "e⁻ + W(NtBu) → W⁺ + NtBu + 2 e⁻", "note": "CCSD(T) is unsure, since its triples move it by 0.84 eV for this value. In the reference determinant of B2GP-PLYP-D3(BJ), W(NtBu) is a mixture of spins (⟨S²⟩ is 2.31, against 2.00 for a pure triplet), which makes B2GP-PLYP-D3(BJ) less sure.", "ωB97M-V": 12.94, "PBE0-D3(BJ)": 12.78, "r²SCAN-D4": 12.8, "B2GP-PLYP-D3(BJ)": 13.35, "CCSD(T)": 13.21}, {"member": "e⁻ + W(NtBu)(NMe2) → W(NMe2)⁺ + NtBu + 2 e⁻", "note": "The doublet of W(NtBu)(NMe2) lies too close to its quartet to be sure of its spin.", "ωB97M-V": 11.67, "PBE0-D3(BJ)": 11.53, "r²SCAN-D4": 11.55, "B2GP-PLYP-D3(BJ)": 11.97}], "agreement": {"margin": 0.05, "all methods": {"on_each_member's_sign": {"agree": 2, "disagree": 0}, "on_each_pair's_order": {"agree": 1, "disagree": 0}}, "PBE0-D3(BJ) against ωB97M-V": {"on_each_member's_sign": {"agree": 2, "disagree": 0}, "on_each_pair's_order": {"agree": 1, "disagree": 0}, "mean_difference": -0.15, "mean_absolute_difference_as_percent_of_the_mean_size": 1.2, "mean_absolute_difference_in_changes_between_members_as_percent_of_their_mean_size": 1.6}, "r²SCAN-D4 against ωB97M-V": {"on_each_member's_sign": {"agree": 2, "disagree": 0}, "on_each_pair's_order": {"agree": 1, "disagree": 0}, "mean_difference": -0.13, "mean_absolute_difference_as_percent_of_the_mean_size": 1.1, "mean_absolute_difference_in_changes_between_members_as_percent_of_their_mean_size": 1.6}, "B2GP-PLYP-D3(BJ) against ωB97M-V": {"on_each_member's_sign": {"agree": 2, "disagree": 0}, "on_each_pair's_order": {"agree": 1, "disagree": 0}, "mean_difference": 0.355, "mean_absolute_difference_as_percent_of_the_mean_size": 2.9, "mean_absolute_difference_in_changes_between_members_as_percent_of_their_mean_size": 8.7}}}, {"quantity": "the threshold at 0 K of dissociative attachment, with the electron on what remains, in eV", "methods_and_checks": ["A threshold is the least energy that an electron has to bring for the parts at rest, with no barrier or resonance calculated, and a negative one means that the step gives out energy. Single points in PySCF, in a triple-zeta basis with diffuse functions (quadruple zeta for CCSD(T)), on ωB97X-D3(BJ) structures, with a shared spin–orbit shift and, unless the value is vertical, zero-point energy. A member may never have been made. Each ion has the lowest form that any start reached. Other isomers weren't searched for, and may lie lower. Thresholds of attachment aren't checked against measurements."], "members": [{"member": "e⁻ + W(NtBu) → W⁻ + NtBu", "note": "In the reference determinant of B2GP-PLYP-D3(BJ), W(NtBu) is a mixture of spins (⟨S²⟩ is 2.31, against 2.00 for a pure triplet), which makes B2GP-PLYP-D3(BJ) less sure.", "ωB97M-V": 4.3, "PBE0-D3(BJ)": 4.21, "r²SCAN-D4": 4.19, "B2GP-PLYP-D3(BJ)": 4.81, "CCSD(T)": 4.47}, {"member": "e⁻ + W(NtBu)(NMe2) → W(NMe2)⁻ + NtBu", "note": "The doublet of W(NtBu)(NMe2) lies too close to its quartet to be sure of its spin.", "ωB97M-V": 4.7, "PBE0-D3(BJ)": 4.94, "r²SCAN-D4": 5.02, "B2GP-PLYP-D3(BJ)": 5.29}], "agreement": {"margin": 0.05, "all methods": {"on_each_member's_sign": {"agree": 2, "disagree": 0}, "on_each_pair's_order": {"agree": 1, "disagree": 0}}, "PBE0-D3(BJ) against ωB97M-V": {"on_each_member's_sign": {"agree": 2, "disagree": 0}, "on_each_pair's_order": {"agree": 1, "disagree": 0}, "mean_difference": 0.075, "mean_absolute_difference_as_percent_of_the_mean_size": 3.7, "mean_absolute_difference_in_changes_between_members_as_percent_of_their_mean_size": 82.5}, "r²SCAN-D4 against ωB97M-V": {"on_each_member's_sign": {"agree": 2, "disagree": 0}, "on_each_pair's_order": {"agree": 1, "disagree": 0}, "mean_difference": 0.105, "mean_absolute_difference_as_percent_of_the_mean_size": 4.8, "mean_absolute_difference_in_changes_between_members_as_percent_of_their_mean_size": 107.5}, "B2GP-PLYP-D3(BJ) against ωB97M-V": {"on_each_member's_sign": {"agree": 2, "disagree": 0}, "on_each_pair's_order": {"agree": 1, "disagree": 0}, "mean_difference": 0.55, "mean_absolute_difference_as_percent_of_the_mean_size": 12.2, "mean_absolute_difference_in_changes_between_members_as_percent_of_their_mean_size": 20.0}}}]}